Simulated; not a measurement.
{"material": "amorphous Ta₅₀Zr₃₀Te₂₀ oxide", "family": "optical oxide films and glasses", "design": {"base": "Ta", "second": "Zr", "second_percent": 30, "third": "Te", "third_percent": 20, "fourth": null, "fourth_percent": 0}, "nominal_atomic_percent": {"O": 69.23, "Ta": 15.38, "Te": 6.15, "Zr": 9.23}, "method": "One cell of this glass, which learned potentials quenched from the melt and DFT then relaxed. One cell's values scatter about the glass's. Springs kept the hot anions from pairing. So fast a quench leaves more disorder than a real glass has, and the composition may really crystallise or unmix. VASP then calculated the cells in r²SCAN+rVV10 at one k-point, without spin. A cell counts as relaxed if no force is over 0.15 eV/Å. A learned potential proposes how the ions follow a strain or a field, and directions in which it slides are pinned. That can leave one cell's modulus a fifth too high. The moduli are Voigt's averages, an upper bound. Neighbours are counted within 1.32 times the cation's usual distance to its three nearest anions, and their means are over the cations. The mean bond length averages each kind of bond's median. The formation energy is from the elements' crystals and molecules, whose runs had their own cutoff and k-meshes, with no correction. The electrons' responses are plain r²SCAN's. The spectrum is of independent electrons on a finer mesh, with the empty bands raised by HSE06's shift. Tauc's line is fitted where α is 30,000 to 200,000 per cm, and no gap is given where it ends well below the cells' lowest transitions. The index is at 633 nm, from ε∞ in a finite field, with that spectrum's dispersion.", "check_against_measurements": {"summary": "Against measurements on dense films and bulk glasses of oxides and oxynitrides, this method's mean error, and its root-mean-square error in a change, were: density 1% low and 5% (45 cases); Young's modulus 18% low and 21% (29 cases); index 1% high and 3% (34 cases); dielectric constant κ 3% low and 37% (76 cases); Tauc gap 13% low and 23% (31 cases, and 1 with no value). Over amorphous materials of all sorts, they were 1% high and 2% for 50 bond lengths, and 1% high and 13% for 53 coordination numbers. No formation energy or thermal conductivity was compared.", "properties": {"density": {"bar": "met", "least_change_taken_as_resolved": "12%"}, "Young's modulus": {"bar": "missed, with an error in a change of 21% (23% among films), against a bar of 11% and 64% for predicting no change", "least_change_taken_as_resolved": "26%"}, "refractive index": {"bar": "missed, with an error in a change of 4.1% among films, against a bar of 3.5% and 19% for predicting no change", "least_change_taken_as_resolved": "7%"}, "dielectric constant κ": {"bar": "missed, with an error in a change of 37% (45% among films), against a bar of 15% and 90% for predicting no change", "least_change_taken_as_resolved": "57%"}, "Tauc gap": {"bar": "missed, with an error in a change of 23%, against a bar of 9% and 39% for predicting no change", "least_change_taken_as_resolved": "26%"}, "mean bond length": {"bar": "missed, with an error in a change of 2.7% among films, against a bar of 2% and 22% for predicting no change", "least_change_taken_as_resolved": "4%"}, "mean coordination number": {"bar": "missed, with an error in a change of 13% (15% among films), against a bar of 10% and 69% for predicting no change", "least_change_taken_as_resolved": "17%"}}}, "known_limit": "In the comparison with measurements, five of nine films with much La or Zr had a calculated κ of 1.6 to 1.8 times the measured one, though two of LaLuO₃ had a third too little. So a rise in κ that comes from adding either may not be real.", "atoms_in_the_cell": {"O": 70, "Ta": 16, "Te": 6, "Zr": 9}, "density_g_per_cm3": 7.005, "youngs_modulus_gpa": 104.648, "mean_coordination": 5.774, "mean_bond_length_angstrom": 2.028, "formation_energy_ev_per_atom": -2.866, "bulk_modulus_gpa": 82.463, "shear_modulus_gpa": 40.609, "failures": [], "structure_from_the_learned_potential": {"cubic_cell_side_angstrom": 11.087, "positions_angstrom": {"O": [[3.549, 7.274, 1.48], [5.578, 2.222, 0.328], [4.382, 4.605, 3.864], [2.425, 5.982, 9.365], [2.198, 0.353, 7.483], [6.086, 7.289, 1.567], [2.002, 3.123, 7.451], [2.155, 3.447, 2.606], [9.104, 7.066, 7.858], [9.014, 9.778, 0.682], [0.757, 10.408, 9.536], [0.031, 5.04, 7.917], [3.707, 2.164, 5.533], [7.608, 1.124, 7.656], [5.155, 0.624, 7.233], [5.94, 7.019, 7.542], [4.497, 7.032, 3.817], [7.039, 5.338, 5.307], [10.362, 10.9, 4.987], [2.638, 9.368, 0.218], [3.838, 5.707, 6.672], [1.728, 4.63, 5.094], [6.547, 10.045, 8.738], [7.779, 0.512, 10.432], [8.194, 7.772, 5.513], [10.926, 1.63, 6.589], [0.889, 3.355, 10.159], [6.633, 9.293, 0.247], [6.73, 4.917, 2.641], [4.678, 8.715, 5.688], [8.367, 3.179, 3.469], [6.672, 2.848, 9.224], [10.507, 0.991, 0.027], [4.877, 9.775, 2.347], [9.453, 2.637, 8.849], [2.21, 7.458, 5.499], [9.875, 4.663, 10.763], [3.189, 8.256, 7.845], [11.008, 3.225, 4.363], [1.801, 6.246, 3.268], [4.144, 2.012, 9.072], [0.725, 9.262, 6.732], [10.62, 3.642, 1.827], [4.551, 4.742, 0.864], [9.913, 5.738, 3.192], [10.505, 6.419, 5.706], [10.786, 6.746, 9.76], [9.432, 10.143, 8.4], [4.79, 7.55, 9.954], [7.166, 0.432, 2.038], [5.511, 10.893, 4.568], [8.198, 7.94, 10.123], [6.369, 3.181, 6.381], [9.177, 3.348, 6.242], [4.853, 4.913, 9.113], [1.146, 5.518, 0.949], [1.659, 0.718, 3.943], [7.556, 1.336, 5.021], [7.831, 5.014, 8.13], [2.124, 9.196, 3.303], [0.549, 10.31, 1.513], [8.321, 8.215, 2.955], [5.331, 2.217, 3.107], [10.816, 8.593, 3.767], [3.456, 0.9, 2.001], [8.722, 6.448, 0.932], [4.873, 10.954, 10.967], [7.204, 4.875, 10.913], [9.938, 0.731, 2.773], [8.621, 2.564, 0.726]], "Ta": [[0.445, 10.51, 3.469], [3.317, 1.808, 7.364], [10.187, 2.742, 10.495], [4.113, 6.632, 8.496], [3.177, 5.872, 4.979], [5.064, 5.791, 2.345], [7.447, 6.434, 6.703], [0.911, 5.291, 10.247], [7.807, 3.063, 7.547], [5.27, 0.805, 1.582], [5.653, 3.976, 10.489], [8.835, 0.59, 1.198], [9.572, 7.335, 4.212], [0.702, 4.49, 3.008], [7.866, 8.118, 1.145], [8.11, 9.856, 9.678]], "Te": [[1.592, 10.968, 0.027], [5.563, 9.001, 4.015], [6.7, 0.018, 6.217], [2.734, 9.138, 6.222], [1.786, 7.786, 2.027], [11.001, 6.941, 7.524]], "Zr": [[9.609, 1.726, 4.739], [4.667, 8.808, 0.419], [0.352, 3.611, 6.428], [8.74, 6.05, 9.802], [6.571, 3.422, 4.331], [8.695, 4.443, 1.774], [0.12, 10.905, 7.594], [5.87, 0.903, 9.347], [3.264, 2.125, 3.603]]}}, "structure_relaxed_by_dft": {"cubic_cell_side_angstrom": 10.991, "positions_angstrom": {"O": [[3.486, 7.175, 1.42], [5.578, 2.129, 0.365], [4.318, 4.599, 3.809], [2.415, 5.97, 9.278], [2.206, 0.506, 7.549], [6.034, 7.212, 1.544], [1.995, 3.24, 7.406], [2.143, 3.413, 2.536], [8.998, 7.026, 7.819], [8.98, 9.665, 0.655], [0.749, 10.276, 9.457], [0.052, 5.042, 7.936], [3.711, 2.236, 5.523], [7.534, 1.054, 7.572], [5.077, 0.617, 7.216], [5.913, 6.985, 7.476], [4.461, 7.029, 3.742], [6.998, 5.305, 5.196], [10.192, 10.792, 4.974], [2.57, 9.24, 0.234], [3.807, 5.688, 6.595], [1.718, 4.602, 5.018], [6.476, 9.902, 8.657], [7.736, 0.477, 10.328], [8.156, 7.747, 5.492], [10.902, 1.674, 6.456], [0.962, 3.305, 10.092], [6.587, 9.254, 0.266], [6.627, 4.835, 2.571], [4.704, 8.592, 5.669], [8.255, 3.121, 3.422], [6.738, 2.773, 9.19], [10.457, 0.928, 0.051], [4.824, 9.666, 2.322], [9.475, 2.517, 8.733], [2.225, 7.488, 5.464], [9.808, 4.598, 10.567], [3.181, 8.251, 7.822], [10.887, 3.226, 4.267], [1.771, 6.227, 3.227], [4.236, 2.227, 9.067], [0.813, 9.314, 6.61], [10.518, 3.566, 1.719], [4.452, 4.651, 0.795], [9.825, 5.645, 3.148], [10.375, 6.245, 5.726], [10.688, 6.758, 9.681], [9.377, 10.03, 8.264], [4.826, 7.455, 9.871], [7.108, 0.379, 2.084], [5.356, 10.797, 4.528], [8.084, 7.844, 10.046], [6.282, 3.183, 6.379], [9.104, 3.346, 6.17], [4.838, 4.873, 8.95], [1.085, 5.479, 0.953], [1.629, 0.699, 4.025], [7.417, 1.336, 4.995], [7.777, 4.944, 8.028], [2.136, 9.12, 3.267], [0.55, 10.201, 1.536], [8.311, 8.12, 2.928], [5.237, 2.178, 3.085], [10.783, 8.479, 3.829], [3.365, 0.854, 2.019], [8.642, 6.338, 0.91], [4.759, 10.841, 10.861], [7.082, 4.781, 10.78], [9.871, 0.715, 2.763], [8.54, 2.491, 0.682]], "Ta": [[0.426, 10.395, 3.492], [3.331, 1.952, 7.363], [10.169, 2.682, 10.41], [4.096, 6.585, 8.396], [3.13, 5.887, 4.904], [4.965, 5.721, 2.265], [7.4, 6.372, 6.632], [0.895, 5.253, 10.137], [7.76, 2.987, 7.499], [5.194, 0.739, 1.641], [5.515, 3.844, 10.337], [8.749, 0.558, 1.2], [9.501, 7.228, 4.202], [0.677, 4.467, 2.911], [7.796, 8.029, 1.126], [8.07, 9.736, 9.557]], "Te": [[1.563, 10.865, 0.032], [5.522, 8.896, 3.982], [6.578, 10.981, 6.151], [2.79, 9.141, 6.204], [1.744, 7.762, 1.966], [10.884, 6.924, 7.529]], "Zr": [[9.5, 1.732, 4.69], [4.62, 8.719, 0.381], [0.326, 3.676, 6.34], [8.601, 5.953, 9.724], [6.461, 3.395, 4.315], [8.567, 4.349, 1.738], [0.139, 10.893, 7.515], [5.847, 0.862, 9.316], [3.167, 2.095, 3.608]]}}, "run_times": ["melt and quench on the learned potential PET-MAD-S 1.6 (with VASP's single points, to correct its pressure), 6 runs (97 to 104 atoms): 6,930 to 9,003 s each on 4 vCPUs (AMD EPYC).", "r²SCAN+rVV10 relaxation in VASP, 6 runs (97 to 104 atoms): 406 to 1,318 s each on 16 vCPUs (AMD EPYC, Intel Xeon).", "r²SCAN response to a field in VASP, 4 runs (101 to 104 atoms): 1,719 to 2,826 s each on 16 vCPUs (AMD EPYC).", "r²SCAN+rVV10 force constants in VASP, 4 runs (101 to 104 atoms): 612 to 1,186 s each on 16 vCPUs (AMD EPYC, Intel Xeon).", "r²SCAN+rVV10 elastic constants in VASP, 6 runs (97 to 104 atoms): 923 to 1,728 s each on 16 vCPUs (AMD EPYC, Intel Xeon).", "HSE06 levels in VASP, 4 runs (101 to 104 atoms): 278 to 330 s each on 16 vCPUs (AMD EPYC).", "r²SCAN optical spectrum in VASP, 4 runs (101 to 104 atoms): 677 to 971 s each on 16 vCPUs (AMD EPYC, Intel Xeon).", "r²SCAN response to a field in VASP (again, by damped steps, as the Born charges had missed their sum rule) (104 atoms): 8,076 s on 16 vCPUs (AMD EPYC)."]}